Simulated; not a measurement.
{"formula": "Na2Li3FeO4", "space_group": "Pnnm", "property": "band gap and magnetic moments under pressure", "method": {"name": "r²SCAN+U (U = 2.5 eV on Fe), from cells of slightly less and more volume with the shape and atoms relaxed, at 0 K", "program": "dft", "known_error": "In our tests of r²SCAN on nine mostly stiff crystals without moments, the gap's dE/d ln V was on average 1.0 eV from the measured one and its dE/dP 7 meV per GPa, though a soft crystal's error per GPa can be many times that, and those tests say nothing of a magnet's slopes."}, "notes": ["The remaining notes are on the crystal's structure and ground state.", "In our tests on oxides, the gap in r²SCAN with a U missed measured ones by 0.5 eV on average, and was about as often too wide as too narrow.", "r²SCAN+U can choose the wrong magnetic order, or give one to a crystal that really has none."], "caution": "Some of these results are doubtful; see the notes after them.", "structure": {"cell": {"a": 7.901, "b": 8.243, "c": 6.555}, "sites": [["Na", "4e", 0, 0, 0.2395], ["Na", "4g", 0.2572, 0.2492, 0], ["Li", "4g", 0.2673, 0.9144, 0], ["Li", "8h", 0.0136, 0.3521, 0.2574], ["Fe", "4g", 0.2262, 0.6217, 0], ["O", "4g", 0.0477, 0.7771, 0], ["O", "4g", 0.4409, 0.7247, 0], ["O", "8h", 0.1962, 0.5093, 0.2458]], "relaxed_in": "r²SCAN+U (U = 2.5 eV on Fe)", "starting_structure": "a calculated one from the Materials Project"}, "values": {"gap_slope_with_pressure_meV_per_GPa": -11.2, "gap_slope_with_log_volume_eV": 0.83, "least_direct_gap_slope_with_log_volume_eV": 0.83, "log_moment_slope_with_log_volume": 0.02, "hydrostatic_bulk_modulus_GPa": 74.5}, "ground_state": {"method": "r²SCAN+U", "program": "dft", "energy_above_hull_meV_per_atom": 0, "band_gap_eV": 3.19, "magnetic_order": "antiferromagnetic"}, "notes_on_the_results": {"notes": ["With 2% less and more volume (steps of 0.02 in ln V), and the shape and atoms relaxed, in the same magnetic order, the pressure changes by +1.56 and −1.42 GPa, which is a bulk modulus of 74.5 GPa. Each 1% of volume changes a by 0.35%, b by 0.41% and c by 0.23%.", "The r²SCAN+U gap changes by −17 meV when squeezed and by +16 meV when stretched, so dE/d ln V is 0.83 eV and dE/dP is −11.2 meV per GPa.", "The gap stays direct, so the least direct gap has nearly the same slope.", "The integral of the spin density's size, which is 0.51 μB per atom, changes by −0.05% when squeezed and by +0.05% when stretched, so d ln m/d ln V is 0.02.", "A slope of under 1 eV in the volume is within the method's error, so even its sign is unsure."]}, "run_times": {"this_property": ["r²SCAN+U relaxation in a fixed cell, 6 runs (40 atoms, 96 k-points, spin-polarised): from 73 s (2 steps) to 1.8 min (5 steps) on 16 vCPUs, summing to 8.6 min.", "r²SCAN+U single point with band energies, 3 runs (40 atoms, 96 k-points, bands at 30 k-points, spin-polarised): 49 to 60 s each on 16 vCPUs (AMD EPYC), summing to 2.8 min.", "Together these used 3.0 vCPU-hours."]}}